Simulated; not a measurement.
{"formula": "TlBa2Ca3Cu4O11", "space_group": "Pmm2", "property": "altermagnetism and spin splitting", "method": {"name": "r²SCAN", "program": "dft", "known_error": "Its classing of a given order agreed with a second analysis for all 137 antiferromagnets in our tests, so it is as sure as the calculated order and structure."}, "notes": ["These values belong to the calculated collinear order, which may well not be the real one, and another order would have others.", "The values leave out spin–orbit coupling.", "The remaining notes are on the crystal's structure and ground state.", "r²SCAN binds monovalent Cu in oxides too weakly against divalent Cu and the metal, by about 0.1 eV for each Cu atom in our test against measurement. So it makes Cu₂O unstable against CuO and Cu, though the real one is stable.", "Without a U, r²SCAN can turn an insulating oxide or halide with moments into a metal.", "r²SCAN can give a metal moments that are too large, or that the real one lacks, and can choose the wrong order."], "structure": {"cell": {"a": 3.812, "b": 19.091, "c": 3.819}, "sites": [["Tl", "1a", 0, 0, -0.0214], ["Ba", "2h", 0.5, 0.1386, 0.4186], ["Ca", "1d", 0.5, 0.5, 0.4192], ["Ca", "2h", 0.5, 0.3294, 0.4191], ["Cu", "2g", 0, 0.2464, 0.9186], ["Cu", "2g", 0, 0.4168, 0.9192], ["O", "1c", 0.5, 0, 0.3302], ["O", "2g", 0, 0.1097, 0.9066], ["O", "2g", 0, 0.2544, 0.4186], ["O", "2g", 0, 0.4178, 0.4192], ["O", "2h", 0.5, 0.2545, 0.9195], ["O", "2h", 0.5, 0.4179, 0.9192]], "relaxed_in": "r²SCAN", "starting_structure": "a calculated one from the Materials Project"}, "values": {"is_altermagnet": false, "largest_spin_moment_within_a_sphere_μB": 0.32}, "ground_state": {"method": "r²SCAN", "program": "dft", "energy_above_hull_meV_per_atom": 16, "magnetic_order": "antiferromagnetic"}, "notes_on_the_results": {"notes": ["In the calculated order, spins are opposed in all of the Cu2–Cu2 pairs at 3.18 Å and in all of the Cu1–Cu2 pairs at 3.25 Å. An element's sites are numbered as they come in the structure. The real crystal's pattern can be another.", "It isn't an altermagnet, since a translation takes one spin's atoms to the other's, which makes the two spins' bands the same at every k-point. None of the orders that were searched is one."]}}